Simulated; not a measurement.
{"step": "COOH* → CO2* + H*", "face": "Ni(111)", "about": "Part of a network of reactions for the thermal atomic layer deposition of Ni on itself. The slab was cut from the crystal at rev-vdW-DF2's lattice (a = 3.497 Å), and is 6.1 Å thick, with its lowest 50% of atoms held. It's a magnet in rev-vdW-DF2, with up to 0.7 μB on an atom, and the learned potentials that proposed its structures take no spin. In rev-vdW-DF2's tests of this slab with Cl, CO and an adatom, a finer k-mesh than the energies' moved an energy of adsorption by up to 0.01 eV (0.8%), a wider cell (where the site was the same) by 0.007 eV (0.4%), and more held layers by 0.01 eV (0.6%), where the percentages are of those energies' mean size. r²SCAN+rVV10 makes the clean slab a stronger magnet than rev-vdW-DF2 does (0.81 μB an atom against 0.65), and can stand apart on it: counted from CH₄ and H₂, it puts a C atom 0.48 eV higher, against at most 0.13 on the pure metals without spin.", "method": "Plane-wave PAW DFT in our DFT code. rev-vdW-DF2 made the structures and vibrations, from starts that learned potentials proposed, and r²SCAN+rVV10, optB88-vdW and RPBE are single points on those structures. optB88-vdW is close kin to rev-vdW-DF2, so their agreement shows little, and RPBE has no dispersion, so it binds large fragments too weakly. A star marks what is adsorbed. Each fragment is alone in its cell on a clean face, where a film that grows is crowded and rough. Energies are electronic, with no zero-point energy unless they say so. The slab is Ni64, with its lowest 32 atoms held, in a cell of 0.85 nm² by 22.5 Å, with a dipole correction. Its k-mesh is 2×2 shifted for structures and 3×3 shifted for energies, which are extrapolated from a Gaussian smearing of 0.2 eV. Each energy had a search for lower electronic states. rev-vdW-DF2's also tested for a magnet, and the other methods have spin only where it found one. Wavenumbers are with the slab held still, so by the reduced mass the stretch of a bond to one of its atoms is too low, by up to about half where that atom is much the lighter. Reactants and products are each at their lowest found, and apart, from runs that aren't among those timed here. Atoms count as bonded within 1.22 times the sum of their covalent radii plus 0.1 Å, and hollows of different stacking aren't told apart.", "search": "The learned potential PET-MAD began 18 scans and 40 guesses with the bonds half made, and refined the lowest, which it also tried at 24 other places. Another learned potential climbed from 32 copies of the lowest tops. DFT tried 3 of the lowest paths, and a lower one may exist. Moves between sites and conformers are taken to be faster than the step. One calculator jumped between all these structures, which is the likely cause of any warning on its trajectory's energy.", "known_errors": ["Against 15 barriers of small molecules on Ru, Rh, Ir and NiAl, derived from measurements (three are those of functionals that match molecular beams, one of them RPBE), the mean absolute error was 0.41 eV (46% of the mean size) in rev-vdW-DF2, 0.50 (55%) in r²SCAN+rVV10, 0.35 (39%) in optB88-vdW and 0.16 (18%) in RPBE. On average rev-vdW-DF2 put the 7 from the gas 0.56 eV (77%) too low, the 5 splittings on the surface 0.29 eV (31%) too low and the 3 recombinations 0.28 eV (22%) too high. In rev-vdW-DF2, 29 differences between them of over 0.2 eV (0.87 on average) were 58% off, and 86% had the right sign. So rev-vdW-DF2 missed our pass mark (0.2 eV and 25%, with differences under 50% off and 85% right in sign). RPBE met it. Trends between faces are barely tested. No measured case had a halogen, a precursor or a large ligand, or was on Mo or a silicide.", "A random 162 steps were searched again on PET-MAD alone, about three times as hard and from another seed. In rev-vdW-DF2 its top was over 0.1 eV lower (about 14% of a typical barrier) in 24, and that much higher in 11. Only 10 of the lower ones were converged saddles that lead to the products, and those were at most 0.5 eV lower.", "As a test of the program alone, VASP made r²SCAN+rVV10 single points on the same structures for 1099 steps of smaller fragments without spin. Its barriers differed from our DFT code's by a mean 0.004 eV (0.6% of their mean size), and by at most 0.03."], "outcome": "The top is a saddle that was converged on DFT's forces, with a negative curvature along its mode. DFT relaxations from its two sides gave the structures before and after it. Those could stop at 0.05 eV/Å, so either may be a shelf and no true minimum.", "top_above_the_reactants_eV": {"rev-vdW-DF2": 0.93, "r²SCAN+rVV10": 1.05, "optB88-vdW": 0.97, "RPBE": 1.01, "range": "0.12 eV, 12% of their mean size (0.12 eV without RPBE)"}, "reaction_energy_eV": {"rev-vdW-DF2": -0.15, "r²SCAN+rVV10": -0.01, "optB88-vdW": -0.18, "RPBE": -0.57, "range": "0.56 eV, 246% of their mean size (0.17 eV without RPBE)", "signs": "too near zero to tell"}, "rates": {"about": "By transition-state theory, at kT/h over the highest in free energy of the top and the two sides, with no tunnelling, diffusion or count of equivalent paths. Where two fragments meet, a constant is per site, and is to be multiplied by both coverages. The adsorbate's atoms vibrate harmonically on a rigid slab, with imaginary modes and those under 50 cm⁻¹ raised to that, which understates the entropy of what is loosely bound.", "°C": [200, 300, 400], "forward": {"rev-vdW-DF2_zero_point_change_to_the_top_eV": -0.23, "rev-vdW-DF2_prefactor_over_the_top_at_300_°C_per_s": "1.2e+13", "log10_rate_constant_per_s": {"rev-vdW-DF2": [5.6, 7.0, 7.9], "r²SCAN+rVV10": [4.3, 5.9, 7.0], "optB88-vdW": [5.2, 6.6, 7.7], "RPBE": [4.8, 6.3, 7.4], "range": [1.3, 1.1, 0.9], "range_without_RPBE": [1.3, 1.1, 0.9]}}, "backward": {"rev-vdW-DF2_zero_point_change_to_the_top_eV": -0.11, "rev-vdW-DF2_prefactor_over_the_top_at_300_°C_per_s": "1.5e+11", "log10_rate_constant_per_s": {"rev-vdW-DF2": [0.8, 2.7, 4.0], "r²SCAN+rVV10": [1.0, 2.8, 4.1], "optB88-vdW": [0.1, 2.1, 3.4], "RPBE": [-4.4, -1.7, 0.3], "range": [5.4, 4.5, 3.8], "range_without_RPBE": [0.9, 0.7, 0.7]}}}, "in_rev-vdW-DF2": {"apart": {"COOH*": "O to 1 Ni; C to 1 Ni", "H*": "H to 3 Ni", "CO2*": "no bond to the slab"}, "along_the_path": {"before": {"eV_against_the_top_on_the_structures_mesh": -0.92, "parting_O3–H4_Å": 0.98, "bonded": "O to 1 Ni; C to 1 Ni"}, "top": {"eV_against_the_top_on_the_structures_mesh": 0.0, "parting_O3–H4_Å": 1.42, "bonded": "O to 1 Ni; C to 1 Ni"}, "after": {"eV_against_the_top_on_the_structures_mesh": -0.85, "parting_O3–H4_Å": 2.72, "bonded": "O to 1 Ni; C to 1 Ni; H to 3 Ni"}}, "at_the_top": {"bonds_to_the_slab_Å": {"O1–Ni(s)": [2.04], "C2–Ni(s)": [1.87]}, "own_bonds_Å": {"O1–C2": 1.25, "C2–O3": 1.27}, "bader_charge_e": -0.49, "bader_charges_e": {"O1": -1.06, "C2": 1.42, "O3": -1.0, "H4": 0.16}, "work_function_eV": {"clean": 5.33, "with_it": 5.81}, "d_band_centre_of_the_bonded_atoms_when_clean_eV": -1.46, "moment_of_the_cell_μB": {"clean": 41.45, "with_it": 40.45}, "largest_move_of_a_slab_atom_Å": 0.15, "wavenumbers_cm-1": "1402i 56 107 131 282 325 425 508 706 897 1168 1539", "structure_Å": "O1 0.00 0.00 2.06; C2 -0.73 -0.96 1.73; O3 -1.50 -1.69 2.45; H4 -2.04 -2.42 1.36; Ni(s) 0.49 0.49 0.14; Ni(s) -0.75 -1.65 -0.01"}}, "run_times": ["a search for a fragment's poses with the learned potential PET-MAD (68 atoms): 406 s on 16 vCPUs (AMD EPYC).", "a search for a step's saddles with the learned potential PET-MAD (68 atoms): 674 s on 16 vCPUs (Intel Xeon).", "rev-vdW-DF2 search for a saddle and its ends in our DFT code, with the learned potential PET-MAD choosing the steps (68 atoms): 1,369 s on 16 vCPUs (AMD EPYC).", "rev-vdW-DF2 relaxation of a slab in our DFT code (64 atoms): 78 s on 16 vCPUs (AMD EPYC).", "rev-vdW-DF2 single point on a slab in our DFT code, with a search for lower electronic states, 3 runs (64 to 68 atoms): 145 to 490 s each on 16 vCPUs (AMD EPYC, Intel Xeon).", "r²SCAN+rVV10 single point on a slab in our DFT code, with a search for lower electronic states, 2 runs (64 to 68 atoms): 550 to 1,318 s each on 16 vCPUs (Intel Xeon).", "optB88-vdW single point on a slab in our DFT code, with a search for lower electronic states, 2 runs (64 to 68 atoms): 158 to 179 s each on 16 vCPUs (AMD EPYC).", "RPBE single point on a slab in our DFT code, with a search for lower electronic states, 2 runs (64 to 68 atoms): 316 to 414 s each on 16 vCPUs (Intel Xeon).", "searches for saddles and their ends with a learned potential, and not DFT (68 atoms): 9 s on one shared H100.", "rev-vdW-DF2 force constants of an adsorbate by finite differences in our DFT code (68 atoms): 688 s on 16 vCPUs (Intel Xeon)."]}